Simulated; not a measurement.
{"formula": "C20H22N4O6", "space_group": "P-1", "property": "relaxed structure and formation energy", "method": {"name": "r²SCAN+rVV10", "program": "dft", "known_error": "On molecular and organic crystals with hydrogen in our tests, none with a Hubbard U, it put 14 formation energies 0.1 eV per atom below their measured enthalpies, and made volumes 5% too small, on average. Its competing phases and elements may have used any of our builds. Put on one zero, their energies agreed within 0.13 meV per atom in nine of ten, but about one magnetic run in fifty ended in another state."}, "notes": ["The hull is built from a list of measured and predicted phases of these elements, in the same method. Most of those were relaxed by a learned potential and then loosely by DFT, which in a few left the potential's cell as it was.", "The formation energy leaves out zero-point energy, which matters with so much hydrogen.", "The cohesive energy is relative to free atoms, and not to free molecules.", "An organic compound can lie far above the hull and still keep, since its bonds change only over high barriers.", "The groups are judged by their atoms' distances, and leave out bonds to metals.", "A label such as C1 counts that element's sites, in the structure's order.", "The formation energy is relative to graphite, H₂ molecules, O₂ molecules and N₂ molecules.", "Our list of phases has no other structure of this formula, so none was compared.", "In a crystal of molecules, the gap in r²SCAN+rVV10 was typically 35 to 45% narrower than by G₀W₀ in our tests."], "structure": {"cell": {"a": 4.647, "b": 8.587, "c": 12.506, "alpha": 74.78, "beta": 82.86, "gamma": 76.05}, "sites": [["C", "2i", 0.0429, 0.0377, 0.2922], ["C", "2i", 0.0367, 0.6335, 0.0307], ["C", "2i", 0.0557, 0.7898, 0.4361], ["C", "2i", 0.0747, 0.7813, 0.0637], ["C", "2i", 0.0848, 0.0481, 0.6117], ["C", "2i", 0.1853, 0.4733, 0.0818], ["C", "2i", 0.3077, 0.9608, 0.2424], ["C", "2i", 0.3202, 0.712, 0.3885], ["C", "2i", 0.3869, 0.4421, 0.1725], ["C", "2i", 0.4448, 0.7972, 0.292], ["H", "2i", 0.0604, 0.8352, 0.7448], ["H", "2i", 0.092, 0.7557, 0.153], ["H", "2i", 0.1113, 0.115, 0.9604], ["H", "2i", 0.2618, 0.4688, 0.2481], ["H", "2i", 0.2896, -0.0098, 0.5731], ["H", "2i", 0.2799, 0.8181, 0.0242], ["H", "2i", 0.3143, 0.1507, 0.1161], ["H", "2i", 0.3508, 0.2611, 0.7468], ["H", "2i", 0.4246, 0.5857, 0.4259], ["H", "2i", 0.5036, 0.313, 0.1929], ["H", "2i", 0.4515, 0.4791, 0.8507], ["O", "2i", 0.0763, 0.5703, 0.5893], ["O", "2i", 0.3283, 0.2389, 0.4307], ["O", "2i", 0.4355, 0.0365, 0.1479], ["N", "2i", 0.0733, 0.2981, 0.4626], ["N", "2i", 0.1445, 0.3436, 0.0499]], "relaxed_in": "r²SCAN+rVV10", "before_relaxation": {"source": "a measured one from the Crystallography Open Database", "space_group": "P-1", "cell": {"a": 4.752, "b": 8.87, "c": 13.194, "alpha": 73.92, "beta": 81.77, "gamma": 74.71}, "sites": [["C", "2i", 0.0322, 0.0309, 0.292], ["C", "2i", 0.0373, 0.6317, 0.0245], ["C", "2i", 0.0574, 0.7943, 0.4329], ["C", "2i", 0.0772, 0.7803, 0.0484], ["C", "2i", 0.0856, 0.05, 0.6141], ["C", "2i", 0.1673, 0.4755, 0.0811], ["C", "2i", 0.289, 0.9577, 0.2447], ["C", "2i", 0.3137, 0.7187, 0.3874], ["C", "2i", 0.3515, 0.4438, 0.1715], ["C", "2i", 0.4298, 0.8, 0.2923], ["H", "2i", 0.0626, 0.8639, 0.7399], ["H", "2i", 0.0731, 0.764, 0.1236], ["H", "2i", 0.0778, 0.1293, 0.9791], ["H", "2i", 0.2311, 0.4788, 0.2295], ["H", "2i", 0.26, 0.0004, 0.5824], ["H", "2i", 0.2619, 0.8013, 0.0161], ["H", "2i", 0.3212, 0.1225, 0.1311], ["H", "2i", 0.3979, 0.2507, 0.7399], ["H", "2i", 0.4083, 0.6139, 0.42], ["H", "2i", 0.4383, 0.3303, 0.1936], ["H", "2i", 0.4972, 0.498, 0.8507], ["O", "2i", 0.0851, 0.5811, 0.5822], ["O", "2i", 0.3091, 0.2312, 0.4323], ["O", "2i", 0.4174, 0.03, 0.1522], ["N", "2i", 0.0647, 0.291, 0.4659], ["N", "2i", 0.1263, 0.3475, 0.0552]]}}, "values": {"formation_energy_eV_per_atom": -0.174, "energy_above_hull_meV_per_atom": 300, "cohesive_energy_eV_per_atom": 4.82, "band_gap_eV": 2.52, "gap_is_direct": false, "least_direct_gap_eV": 2.57, "density_g_per_cm3": 1.48, "volume_Å3_per_atom": 8.97, "magnetic_order": "none", "covalent_groups_of_non_metals_per_formula_unit": {"C6H5NO3": 2, "C8H12N2": 1}, "dimensions_of_bonding": 0, "is_polar": false, "nearest_neighbours_Å": {"H–O": 1.01, "C–H": 1.08, "O–N": 1.23, "C–O": 1.33, "C–N": 1.34}, "neighbours": {"C1, C5, C8 and C10": "1 H at 1.08 Å and 2 C at 1.38 to 1.40 Å (C–C–C 119 to 120°)", "C2, C3 and C6": "1 N at 1.34 to 1.44 Å and 2 C at 1.39 to 1.49 Å", "C4 and C9": "3 H at 1.09 to 1.10 Å and 1 C at 1.49 Å", "C7": "1 O at 1.33 Å and 2 C at 1.40 Å", "H1, H2, H3, H4, H5, H6, H8, H9, H10 and H11": "1 C at 1.08 to 1.10 Å", "H7": "1 O at 1.01 Å, facing 1 N at 1.69 Å (O–H···N 173°)", "O1 and O2": "1 N at 1.23 to 1.24 Å", "O3": "1 H at 1.01 Å and 1 C at 1.33 Å", "N1": "2 O at 1.23 and 1.24 Å (123° apart) and 1 C at 1.44 Å", "N2": "2 C at 1.34 Å (120° apart)"}, "lowest_mixture_of_other_formulas": [{"formula": "NH3·H2O", "space_group": "Pbca", "share_of_atoms": 0.404, "formation_energy_eV_per_atom": -0.675}, {"formula": "C", "share_of_atoms": 0.375}, {"formula": "(NH4)2CO3·H2O", "space_group": "Pnma", "share_of_atoms": 0.164, "formation_energy_eV_per_atom": -0.855, "structure_is_from": "OQMD"}, {"formula": "H2O", "space_group": "R-3", "share_of_atoms": 0.058, "formation_energy_eV_per_atom": -1.067, "structure_is_from": "the Materials Project"}], "energy_above_that_mixture_meV_per_atom": 300}, "measured": ["Measured at 298 K: a = 4.752 Å, b = 8.870 Å, c = 13.194 Å, α = 73.92°, β = 81.77° and γ = 74.71° (Acta Crystallographica E, 2005; COD 2205247). The relaxed volume is 9.3% smaller. In the measured cell, the relaxed fractional coordinates put every atom but H within 0.21 Å of its measured place, and every H within 0.40 Å. A measured place of H is often rough, above all where it was found with X-rays, which hardly see H and put it too near the atom that it is bonded to."], "notes_on_the_results": {"notes": ["DFT reaches this structure both by itself and after a learned potential has taken the relaxation's first steps. No distortion of lower symmetry was looked for, except any that an order of spins or orbitals brings, so the crystal may be unstable against one.", "Its volume ends 9% smaller than in the measured structure from which it began. The calculation leaves out thermal and zero-point expansion.", "The strongest bonds, judged by their lengths, form separate C₈H₁₂N₂ and C₆H₅O₃N groups, and the shortest contact between those is H–N at 1.69 Å. Between atoms other than H it is O–N at 2.70 Å.", "No moments survive from a start with parallel spins.", "The band gap is indirect, from the zone-boundary point k = (0.5, 0.5, 0.5) to a point near k = (0.25, 0.4, −0.12). The least direct gap lies at a point near k = (0.44, 0.6, 0.44). Here k is in the reciprocal axes of the conventional cell."]}, "run_times": {"relaxation_and_ground_state": ["The learned potential PET-MAD, first guess at the structure, which DFT may not use (52 atoms): 33 s on 4 vCPUs (AMD EPYC).", "r²SCAN+rVV10 single point, 2 runs (52 atoms, 24 k-points, spin-polarised): 13 s each on 16 vCPUs (AMD EPYC).", "r²SCAN+rVV10 relaxation, 5 runs (52 atoms): from 7 s (24 k-points, 2 steps) to 32 s (112 k-points, 2 steps) on 16 vCPUs (AMD EPYC), summing to 1.9 min.", "r²SCAN+rVV10 single point with band energies, 2 runs (52 atoms, 24 k-points): 14 s (bands at 126 k-points) and 17 s (bands at 38 k-points) on 16 vCPUs (AMD EPYC).", "Together these used 49 vCPU-minutes."]}}